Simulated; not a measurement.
{"formula": "Mg2SiO4", "space_group": "Imma", "property": "spin–orbit splittings at the band edges", "method": {"name": "r²SCAN with spin–orbit coupling", "program": "dft", "known_error": "In our tests on 11 semiconductors with no atom heavier than tellurium, r²SCAN's split-off energies were typically 5% under the measured ones (in Carrier and Wei, arXiv:cond-mat/0403409), while its gaps are usually too narrow, and its spin splittings have had only one test against measurement (Sakano et al., arXiv:1205.3005)."}, "notes": ["The bands, and so the gap, were made self-consistent with spin–orbit coupling, with no atom moved.", "The crystal has an inversion, which with time reversal keeps every level twofold, so no band's spins are split.", "Coordinates of k are in the reciprocal axes of the conventional cell.", "The remaining notes are on the crystal's structure and ground state.", "The measured crystal that matches it was made under high pressure, and may be only metastable at normal pressure.", "A real form can lie above another if it is made at high pressure or temperature. DFT can also misrank two forms, as r²SCAN puts rutile above anatase, and hcp Co above bcc.", "The gap in r²SCAN is typically 20 to 30% too narrow, by our tests."], "structure": {"cell": {"a": 5.701, "b": 11.438, "c": 8.249}, "sites": [["Mg", "4a", 0, 0, 0], ["Mg", "4e", 0, 0.25, 0.029], ["Mg", "8g", 0.25, 0.6276, 0.25], ["Si", "8h", 0, 0.1198, 0.3831], ["O", "4e", 0, 0.25, 0.2829], ["O", "4e", 0, 0.25, 0.7826], ["O", "8h", 0, 0.0098, 0.2553], ["O", "16j", 0.239, 0.1227, 0.4926]], "relaxed_in": "r²SCAN", "starting_structure": "a measured one from the Crystallography Open Database"}, "values": {"r²SCAN_gap_without_the_coupling_eV": 5.59, "r²SCAN_gap_with_the_coupling_eV": 5.59, "valence_top_at": "zone-boundary point k = (0, 1, 0)", "conduction_bottom_at": "Γ", "valence_spin_splitting_meV": 0, "valence_spin_splitting_coefficient_α_eV_Å": 0, "conduction_spin_splitting_meV": 0, "conduction_spin_splitting_coefficient_α_eV_Å": 0}, "measured": ["Measured on Mg2SiO4 (forsterite, olivine, Pnma): band gap 8.8 eV (approximate).", "Measured on Mg2SiO4 (forsterite, Pnma): band gap 8.7 eV (300 K, normal-incidence specular reflectance).", "Measured on Mg2SiO4 (forsterite, Pnma): optical gap 7.5 eV (single crystal, onset of absorption, possibly excitonic, band gap may be higher, optical transmission)."], "ground_state": {"method": "r²SCAN", "program": "dft", "energy_above_hull_meV_per_atom": 38, "magnetic_order": "none"}, "notes_on_the_results": {"notes": ["Without the coupling, neither edge is a threefold level that lies clear of the other bands, so no split-off energy is given.", "The remaining notes are on the crystal's structure and ground state.", "The crystal lies 38 meV per atom above another structure of this formula, a measured one (COD 9014297) in space group Pnma."]}, "run_times": {"this_property": ["r²SCAN+SOC single point with band energies (28 atoms, 32 k-points, with a search for the band edges): 5.1 min on 16 vCPUs (AMD EPYC)."]}}